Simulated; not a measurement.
{"formula": "K4PbO4", "space_group": "P-1", "property": "phonon spectrum", "method": {"name": "harmonic phonons by finite displacements in r²SCAN", "program": "The DFT code for the forces and phonopy 4.13 for the interpolation, with our own scripts for the force constants and sums", "known_error": "In our tests of r²SCAN on insulators without moments, the highest optical frequency at Γ, without any longitudinal shift, was typically 1.3% from the measured one (91 crystals) and the entropy at 298 K 1.2% (62), with nine in ten within about 6 and 4%, but one soft polar mode was 30% too low."}, "notes": ["The force constants are from frozen waves at 8 distinct wavevectors, on a superlattice that is at least 13 Å across.", "The LO–TO splitting is from Born charges and ε∞ found by perturbation theory with r²SCAN.", "The optical frequencies at Γ are without the shift of the longitudinal modes.", "The sums over the modes are given whether or not the crystal survives to each temperature, and leave out anharmonicity and thermal expansion.", "An instability between the calculated wavevectors could be missed, as could a weak one to a uniform strain.", "The Debye temperature is that of a Debye spectrum with the same mean frequency, and can lie far from the usual one, which rests on the sound waves.", "The dispersion's lines are in the reciprocal axes of the conventional cell, and run from Γ up to the wave that doubles the primitive cell. A point with * is interpolated, which is least sure for the lowest branches, and can make a real mode imaginary. At ζ = 0 the longitudinal modes have their shift for that direction.", "Wavevectors q are in the reciprocal axes of the conventional cell.", "The vibrations are calculated without spin–orbit coupling, which can shift them with such heavy atoms.", "The remaining notes are on the crystal's structure and ground state.", "The gap in r²SCAN is typically 20 to 30% too narrow, by our tests."], "values": {"has_imaginary_modes": false, "highest_frequency_cm-1": 581, "optical_frequencies_at_gamma_cm-1": [50, 59, 65, 74, 79, 80, 83, 93, 102, 105, 108, 110, 113, 118, 127, 128, 132, 137, 140, 142, 147, 148, 154, 166, 172, 174, 176, 180, 182, 187, 192, 192, 198, 211, 223, 230, 240, 244, 246, 266, 266, 290, 292, 497, 499, 502, 511, 527, 548, 567, 570], "highest_longitudinal_frequency_at_gamma_cm-1": 581, "frequencies_at_zone_boundary_cm-1": {"q = (0, 0, 1/2)": [26, 32, 37, 44, 54, 56, 58, 81, 84, 89, 91, 96, 107, 108, 111, 113, 115, 126, 128, 132, 136, 140, 144, 146, 151, 157, 168, 170, 171, 178, 184, 185, 191, 191, 193, 194, 222, 227, 235, 242, 251, 253, 267, 277, 294, 310, 498, 499, 510, 513, 554, 557, 568, 573], "q = (0, 1/2, 1/2)": [38, 45, 51, 55, 60, 72, 83, 85, 89, 91, 94, 98, 100, 104, 106, 106, 110, 121, 126, 126, 136, 143, 144, 145, 151, 155, 162, 163, 166, 170, 179, 180, 188, 194, 201, 203, 217, 224, 234, 239, 251, 264, 266, 281, 296, 298, 501, 508, 517, 522, 533, 556, 568, 569], "q = (1/2, 1/2, 0)": [41, 50, 52, 55, 58, 65, 74, 77, 79, 84, 86, 91, 92, 100, 102, 110, 114, 118, 120, 128, 130, 137, 142, 148, 152, 155, 162, 169, 176, 179, 182, 183, 184, 186, 196, 197, 220, 228, 235, 246, 250, 256, 260, 282, 293, 313, 501, 502, 514, 530, 533, 543, 569, 573], "q = (1/2, 0, 1/2)": [45, 51, 53, 54, 68, 72, 74, 78, 83, 86, 97, 97, 98, 106, 106, 112, 117, 129, 129, 131, 139, 140, 142, 149, 152, 157, 163, 164, 170, 173, 175, 186, 188, 189, 195, 195, 217, 221, 229, 241, 250, 265, 274, 274, 285, 306, 497, 504, 524, 525, 533, 551, 568, 572], "q = (1/2, 0, 0)": [45, 49, 51, 57, 67, 72, 74, 83, 84, 91, 94, 98, 106, 106, 107, 113, 121, 122, 127, 130, 135, 137, 145, 147, 152, 154, 160, 168, 170, 172, 178, 186, 188, 190, 194, 198, 219, 220, 227, 233, 256, 261, 269, 274, 301, 302, 497, 505, 519, 527, 539, 550, 568, 571], "q = (1/2, 1/2, 1/2)": [45, 47, 54, 54, 59, 65, 74, 75, 78, 84, 84, 90, 96, 101, 106, 109, 110, 118, 125, 126, 129, 139, 142, 145, 148, 153, 164, 167, 172, 175, 182, 183, 186, 189, 199, 205, 219, 228, 232, 235, 252, 259, 272, 280, 292, 310, 501, 503, 520, 526, 529, 547, 569, 573], "q = (0, 1/2, 0)": [45, 46, 54, 56, 65, 73, 75, 77, 84, 90, 95, 96, 100, 102, 105, 108, 120, 121, 128, 132, 133, 140, 142, 147, 149, 160, 162, 168, 168, 169, 180, 180, 187, 191, 194, 201, 218, 220, 235, 240, 256, 257, 275, 279, 290, 307, 503, 509, 512, 521, 540, 551, 567, 570]}, "dispersion_cm-1": {"(ζ, 0, 0)": {"ζ = 0": [0, 0, 0, 50, 59, 65, 74, 80, 81, 86, 93, 102, 106, 108, 110, 114, 118, 127, 131, 136, 137, 140, 142, 148, 152, 155, 166, 172, 176, 177, 180, 182, 187, 192, 192, 198, 218, 226, 230, 239, 244, 256, 266, 290, 292, 306, 498, 499, 511, 518, 548, 557, 567, 575], "ζ = 1/4*": [25, 30, 52, 56, 63, 67, 70, 77, 87, 91, 93, 96, 102, 105, 115, 116, 119, 121, 129, 132, 133, 140, 141, 151, 154, 158, 166, 167, 170, 176, 181, 184, 188, 189, 193, 198, 219, 224, 230, 234, 248, 257, 270, 282, 297, 305, 497, 502, 518, 519, 543, 556, 567, 573], "ζ = 1/2": [45, 49, 51, 57, 67, 72, 74, 83, 84, 91, 94, 98, 106, 106, 107, 113, 121, 122, 127, 130, 135, 137, 145, 147, 152, 154, 160, 168, 170, 172, 178, 186, 188, 190, 194, 198, 219, 220, 227, 233, 256, 261, 269, 274, 301, 302, 497, 505, 519, 527, 539, 550, 568, 571]}, "(0, ζ, 0)": {"ζ = 0": [0, 0, 0, 50, 59, 65, 74, 80, 80, 86, 93, 102, 107, 108, 110, 114, 118, 127, 128, 132, 137, 140, 143, 147, 148, 155, 166, 172, 176, 178, 180, 182, 187, 192, 192, 198, 211, 230, 239, 240, 244, 256, 266, 285, 292, 304, 499, 502, 511, 527, 548, 552, 567, 570], "ζ = 1/4*": [26, 30, 48, 55, 60, 67, 69, 82, 83, 89, 94, 98, 103, 106, 106, 111, 116, 121, 130, 132, 138, 142, 145, 147, 150, 156, 163, 167, 169, 175, 181, 183, 186, 192, 194, 199, 215, 224, 234, 240, 249, 261, 271, 283, 292, 305, 501, 504, 512, 525, 543, 552, 567, 570], "ζ = 1/2": [45, 46, 54, 56, 65, 73, 75, 77, 84, 90, 95, 96, 100, 102, 105, 108, 120, 121, 128, 132, 133, 140, 142, 147, 149, 160, 162, 168, 168, 169, 180, 180, 187, 191, 194, 201, 218, 220, 235, 240, 256, 257, 275, 279, 290, 307, 503, 509, 512, 521, 540, 551, 567, 570]}, "(0, 0, ζ)": {"ζ = 0": [0, 0, 0, 50, 59, 65, 74, 80, 80, 83, 95, 102, 106, 110, 110, 113, 118, 127, 129, 134, 137, 140, 142, 148, 149, 154, 166, 172, 175, 176, 180, 182, 188, 191, 192, 198, 221, 230, 232, 239, 244, 265, 266, 279, 292, 310, 498, 499, 511, 512, 548, 562, 567, 573], "ζ = 1/4*": [15, 17, 31, 50, 53, 57, 68, 80, 83, 85, 96, 100, 104, 109, 112, 114, 118, 120, 130, 130, 138, 141, 145, 148, 150, 156, 166, 171, 173, 177, 182, 185, 189, 192, 192, 197, 222, 228, 234, 240, 246, 258, 270, 277, 294, 310, 499, 499, 510, 513, 550, 560, 568, 573], "ζ = 1/2": [26, 32, 37, 44, 54, 56, 58, 81, 84, 89, 91, 96, 107, 108, 111, 113, 115, 126, 128, 132, 136, 140, 144, 146, 151, 157, 168, 170, 171, 178, 184, 185, 191, 191, 193, 194, 222, 227, 235, 242, 251, 253, 267, 277, 294, 310, 498, 499, 510, 513, 554, 557, 568, 573]}}, "density_of_states": {"bin_width_cm-1": 40, "percent_of_modes": [2, 13, 17, 16, 18, 8, 7, 4, 0, 0, 0, 0, 6, 5, 4]}, "mean_frequency_cm-1": 209, "mean_frequency_by_element_cm-1": {"K": 131, "Pb": 117, "O": 309}, "debye_temperature_of_the_mean_frequency_K": 400, "widest_gap_cm-1": 178, "branch_groups": [{"branches": 36, "range_cm-1": [0, 205], "kinetic_energy_percent": {"K": 64, "O": 21, "Pb": 15}}, {"branches": 10, "range_cm-1": [211, 319], "kinetic_energy_percent": {"O": 89}}, {"branches": 8, "range_cm-1": [497, 581], "kinetic_energy_percent": {"O": 94}}], "zero_point_energy_meV_per_atom": 38.8, "vibrational_free_energy_meV_per_atom": {"50 K": 38, "100 K": 34, "200 K": 15, "298 K": -13, "600 K": -142, "1000 K": -372}, "vibrational_entropy_J_per_K_mol_atoms": {"50 K": 4.0, "100 K": 11.5, "200 K": 23.7, "298 K": 32.2, "600 K": 48.6, "1000 K": 61.1}, "isochoric_heat_capacity_J_per_K_mol_atoms": {"50 K": 7.3, "100 K": 14.5, "200 K": 20.2, "298 K": 22.3, "600 K": 24.2, "1000 K": 24.7}, "isochoric_specific_heat_at_298_K_J_per_g_K": 0.47, "mean_on_site_force_constant_N_per_m": {"K": 45, "Pb": 360, "O": 115}, "rms_displacement_along_one_axis_at_298_K_Å": {"K": 0.142, "Pb": 0.105, "O": 0.141}, "rms_displacement_along_one_axis_at_0_K_Å": {"K": 0.063, "Pb": 0.035, "O": 0.071}, "rms_displacement_by_axis_at_298_K_Å": {"K": {"a": 0.137, "b": 0.143, "c": 0.146}, "Pb": {"a": 0.099, "b": 0.103, "c": 0.109}, "O": {"a": 0.138, "b": 0.138, "c": 0.142}}}, "structure": {"cell": {"a": 6.586, "b": 6.578, "c": 9.886, "alpha": 71.59, "beta": 79.6, "gamma": 67.54}, "sites": [["K", "2i", 0.2282, 0.4565, 0.1109], ["K", "2i", 0.2446, 0.2593, 0.5224], ["K", "2i", 0.2537, 0.9126, 0.3249], ["K", "2i", 0.2728, 0.0136, 0.9379], ["Pb", "2i", 0.2824, 0.6529, 0.7449], ["O", "2i", 0.0256, 0.7978, 0.8825], ["O", "2i", 0.1321, 0.6587, 0.5762], ["O", "2i", 0.4766, 0.8581, 0.6941], ["O", "2i", 0.4779, 0.3312, 0.8609]], "relaxed_in": "r²SCAN", "starting_structure": "a measured one from the Crystallography Open Database"}, "ground_state": {"method": "r²SCAN", "program": "dft", "energy_above_hull_meV_per_atom": 0, "magnetic_order": "none"}, "notes_on_the_results": {"notes": ["The zone's boundary is listed only where a wave doubles the cell. The softest mode there has 46% of its kinetic energy on K, 41% on Pb and 13% on O."]}, "run_times": {"this_property": ["r²SCAN single point, 244 runs: from 8 s (18 atoms, 96 k-points) to 48 s (36 atoms, 48 k-points) on 16 vCPUs (AMD EPYC), summing to 2.0 h.", "r²SCAN DFPT permittivity and Born charges with their ground state (18 atoms, 48 k-points, further k-points of its own for the field's response): 30 s on 16 vCPUs (AMD EPYC).", "phonopy, phonon spectrum and thermal properties from given force constants (18 atoms): 9 s on 4 vCPUs (AMD EPYC).", "phonopy, phonon density of states from given force constants (18 atoms): 5 s on 4 vCPUs (AMD EPYC).", "phonopy, phonon dispersion from given force constants (18 atoms): 3 s on 4 vCPUs (AMD EPYC).", "Together these used 32 vCPU-hours."]}}